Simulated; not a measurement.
{"formula": "Ca2FeNi3Ge4", "space_group": "P-4m2", "property": "relaxed structure and formation energy", "method": {"name": "r²SCAN", "program": "dft", "known_error": "On magnetic metals in our tests, it missed measured formation enthalpies by 0.08 eV per atom and volumes by 2% on average. Its competing phases and elements may have used any of our builds. Put on one zero, their energies agreed within 0.13 meV per atom in nine of ten, but about one magnetic run in fifty ended in another state."}, "notes": ["A learned potential took the relaxation's first steps, and DFT finished it. No distortion of lower symmetry was looked for, except any that an order of spins or orbitals brings, so the crystal may be unstable against one.", "The hull is built from a list of measured and predicted phases of these elements, in the same method. Most of those were relaxed by a learned potential and then loosely by DFT, which in a few left the potential's cell as it was.", "In our tests the cohesive energies of 22 transition metals missed by 0.4 eV per atom on average, and a compound carries its elements' errors in proportion.", "The states at the Fermi level are averaged over about 0.1 eV.", "A label such as Ni1 counts that element's sites, in the structure's order.", "Our list of phases has no other structure of this formula, so none was compared.", "r²SCAN puts the magnetic metals Cr, Fe and Co too low in energy beside many of their compounds, so one that has been made can seem unstable, most of all where that element is among its competing phases. In our tests, the formation energies of CoSb, Co₂P, Zr₂Co, HfCo₂, FeGe, FeSi and Cr₃Si lay about 0.1 to 0.2 eV per atom above measured ones, but those of Pt's alloys with Cr or Fe (CrPt₃, FePt, FePt₃ and Fe₃Pt) lay about as far below.", "r²SCAN can give a metal moments that are too large, or that the real one lacks, and can choose the wrong order."], "caution": "Some of these results are doubtful; see the notes after them.", "values": {"formation_energy_eV_per_atom": -0.46, "energy_above_hull_meV_per_atom": 49, "cohesive_energy_eV_per_atom": 4.29, "band_gap_eV": 0.0, "states_at_fermi_level_per_eV_per_atom": 0.48, "unenhanced_sommerfeld_coefficient_mJ_per_K2_per_mol_of_atoms": 1.14, "density_g_per_cm3": 6.13, "volume_Å3_per_atom": 16.33, "magnetic_order": "antiferromagnetic", "kind_of_order_is_decided_in_this_method": true, "net_moment_μB_per_formula_unit": 0.0, "dimensions_of_bonding": 3, "is_polar": false, "nearest_neighbours_Å": {"Ni–Ge": 2.38, "Fe–Ge": 2.42, "Ca–Ni": 3.1}, "neighbours": {"Ca": "6 Ni (4 at 3.10 and 2 at 3.25 Å), 8 Ge (4 at 3.10 and 4 at 3.18 Å) and 2 Fe at 3.25 Å", "Fe": "4 Ge at 2.42 Å, 4 Ni at 2.85 Å and 4 Ca at 3.25 Å", "Ni1": "4 Ge at 2.42 Å, 4 Fe at 2.85 Å and 4 Ca at 3.25 Å", "Ni2": "5 Ge (4 at 2.38 and 1 at 2.40 Å) and 4 Ca at 3.10 Å", "Ge1 and Ge2": "4 Ni at 2.38 Å, 4 Ge at 2.85 Å and 4 Ca at 3.18 Å [distorted cuboctahedron]", "Ge3": "3 Ni (1 at 2.40 and 2 at 2.42 Å), 2 Fe at 2.42 Å and 4 Ca at 3.10 Å"}, "shortest_distances_of_other_pairs_Å": {"Ni–Ni": 3.82}, "lowest_mixture_of_other_formulas": [{"formula": "CaNi2Ge2", "space_group": "I4/mmm", "share_of_atoms": 0.556, "formation_energy_eV_per_atom": -0.557, "structure_is_from": "the Materials Project"}, {"formula": "CaNiGe2", "space_group": "Cmcm", "share_of_atoms": 0.311, "formation_energy_eV_per_atom": -0.57, "structure_is_from": "the Materials Project"}, {"formula": "Fe9Ge", "space_group": "C2/m", "share_of_atoms": 0.111, "formation_energy_eV_per_atom": -0.05, "structure_is_by_analogy": true}, {"formula": "CaGe", "space_group": "Cmcm", "share_of_atoms": 0.022, "formation_energy_eV_per_atom": -0.757, "structure_is_from": "the Materials Project"}], "energy_above_that_mixture_meV_per_atom": 49}, "structure": {"cell": {"a": 4.037, "c": 10.019}, "sites": [["Ca", "2g", 0, 0.5, 0.2543], ["Fe", "1a", 0, 0, 0], ["Ni", "1b", 0.5, 0.5, 0], ["Ni", "2g", 0, 0.5, 0.6263], ["Ge", "1c", 0.5, 0.5, 0.5], ["Ge", "1d", 0, 0, 0.5], ["Ge", "2g", 0, 0.5, 0.866]], "relaxed_in": "r²SCAN", "before_relaxation": {"source": "a calculated one from the Alexandria database", "space_group": "P-4m2", "cell": {"a": 4.043, "c": 10.052}, "sites": [["Ca", "2g", 0, 0.5, 0.2505], ["Fe", "1a", 0, 0, 0], ["Ni", "1b", 0.5, 0.5, 0], ["Ni", "2g", 0, 0.5, 0.6314], ["Ge", "1c", 0.5, 0.5, 0.5], ["Ge", "1d", 0, 0, 0.5], ["Ge", "2g", 0, 0.5, 0.8731]]}}, "notes_on_the_results": {"notes": ["The formation energy is relative to fcc Ca, ferromagnetic bcc Fe, ferromagnetic fcc Ni and diamond Ge.", "In its magnetic order, a distortion strains the crystal by up to 0.4% and shifts atoms by up to 0.02 Å, which is averaged out in the structure that is given."]}, "run_times": {"relaxation_and_ground_state": ["The learned potential PET-OMat, first guess at the structure, which DFT may not use (10 atoms): 9 s on 4 vCPUs (AMD EPYC).", "r²SCAN single point, 8 runs: from 14 s (10 atoms, 196 k-points, light settings) to 51 s (20 atoms, 98 k-points, spin-polarised, light settings) on 4 vCPUs (AMD EPYC), summing to 3.8 min.", "r²SCAN single point, 7 runs (spin-polarised): from 20 s (20 atoms, 108 k-points, light settings) to 63 s (20 atoms, 280 k-points) on 16 vCPUs (AMD EPYC), summing to 3.9 min.", "r²SCAN relaxation, 3 runs (spin-polarised): from 21 s (10 atoms, 256 k-points, 5 steps) to 56 s (20 atoms, 120 k-points, 5 steps) on 16 vCPUs (AMD EPYC), summing to 1.9 min.", "r²SCAN single point with band energies (20 atoms, 280 k-points, bands at 156 k-points, spin-polarised): 2.3 min on 16 vCPUs (AMD EPYC).", "Together these used 2.4 vCPU-hours."]}}